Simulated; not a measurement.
{"formula": "CsBaZnF6", "space_group": "Imma", "property": "refractive index and optical absorption", "method": {"name": "r²SCAN by independent particles, moved to HSE06's gap, without excitons, local fields, phonons or spin–orbit coupling", "program": "dft", "known_error": "We have no test on magnets, and in our tests on 54 other crystals with direct gaps over 1.2 eV, it missed the refractive index measured below the gap by 3% on average."}, "notes": ["The onsets share the error of HSE06's gap. We have no test on such magnets, and in our tests on 44 magnetic insulators of 3d metals HSE06 missed the measured gap by 0.7 eV on average.", "Coordinates of k are in the reciprocal axes of the conventional cell.", "The remaining notes are on the crystal's structure and ground state.", "By the formula's charges, its anions' p bands have holes, which r²SCAN tends to spread too far. A real crystal would probably trap those, on single anions or between two, and so have a wider gap.", "r²SCAN can choose the wrong magnetic order, or give one to a crystal that really has none."], "caution": "Some of these results are doubtful; see the notes after them.", "values": {"refractive_index_at_long_wavelengths": 1.65, "electronic_permittivity": 2.72, "refractive_index_at_589_nm": 1.83, "refractive_index_at_589_nm_by_polarisation": {"along a": 1.48, "along b": 1.96, "along c": 1.99}, "birefringence_at_long_wavelengths": 0.251, "birefringence_at_589_nm": 0.511, "abbe_number": null, "onset_of_direct_absorption_at_1_per_μm_eV": 1.78, "onset_above_band_gap_eV": 0.13, "onset_of_direct_absorption_at_10_per_μm_eV": 2.31, "direct_absorption_at_589_nm_per_μm": 0.46, "efficiency_of_an_ideal_solar_cell_0.5_μm_thick_by_direct_absorption_percent": 20.3}, "structure": {"cell": {"a": 7.896, "b": 8.343, "c": 10.281}, "sites": [["Cs", "4e", 0, 0.25, 0.5906], ["Ba", "4a", 0, 0, 0], ["Zn", "4c", 0.25, 0.25, 0.25], ["F", "4e", 0, 0.25, 0.1783], ["F", "4e", 0, 0.25, 0.8658], ["F", "16j", 0.2087, 0.0905, 0.3745]], "relaxed_in": "r²SCAN", "starting_structure": "a calculated one from the Alexandria database"}, "ground_state": {"method": "r²SCAN", "program": "dft", "energy_above_hull_meV_per_atom": 31, "magnetic_order": "antiferromagnetic"}, "notes_on_the_results": {"notes": ["Every transition is moved up by 1.24 eV, which makes the least direct gap 1.65 eV, as in HSE06. That is also its band gap.", "The transition across r²SCAN's least direct gap, at the zone-boundary point k = (0.5, 0, 0.5), is forbidden or nearly so: its Kane energy 2|p|²/m is under 0.01 eV. No transition at that point up to 3.0 eV higher has a mean Kane energy of 1 eV.", "Some polarisation reaches 1 per μm at 1.73 eV, and at 1.85 eV all of them do, a spread of 0.12 eV. By axis, it is first reached at 1.85 eV along a, 1.78 eV along b and 1.73 eV along c.", "Up to 9 eV, the mean ε₂, smoothed by 0.1 eV, has peaks of 0.31 at 1.9 eV, 1.5 at 2.4 eV, 2.0 at 2.8 eV and 5.0 at 4.2 eV.", "Light of 589 nm lies above the direct gap, so the index there is the real part of a complex one, which we haven't tested and which can change fast with the wavelength. The mean index rises by 0.0221 from 656 to 486 nm, for an Abbe number of 37.6, which doesn't count, since the crystal absorbs at or near those wavelengths.", "Sunlight (AM1.5G) offers 24.0 mA/cm² above the band gap of 1.65 eV, of which a film 500 nm thick on a mirror, with no reflection at its front, absorbs 16.4. With only the radiative loss of a perfect absorber with that gap, a film's efficiency would be 20.3%. That is as uncertain as the absorption near the edge.", "The shift exceeds the gap that it corrects, so the strength of the absorption near the edge is uncertain. Where that absorption is strong, the index is uncertain too, even at long wavelengths. In a magnet one shift for all transitions is crude, and those within an ion's own shell, which colour many such crystals, are missing."]}, "run_times": {"this_property": ["HSE06 single point with band energies (18 atoms, 3×3×3 k-mesh, bands at 5 k-points, spin-polarised): 29 s on 16 vCPUs (AMD EPYC).", "r²SCAN single point with independent-particle optics (18 atoms, 5×5×5 k-mesh, 150 bands, k·p interpolation between the k-points, spin-polarised): 1.9 min on 16 vCPUs (Intel Xeon).", "r²SCAN single point with independent-particle optics (18 atoms, 5×5×5 k-mesh, 1 k-point for the optics, 32 empty bands, spin-polarised): 33 s on 16 vCPUs (Intel Xeon).", "Together these used 47 vCPU-minutes."]}}